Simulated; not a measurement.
{"fragment": "HF", "formula": "HF", "face": "θ-CuAl₂(001)", "about": "Part of a network of reactions for the thermal atomic layer deposition of CuAl2 on itself. The slab was cut from the crystal at rev-vdW-DF2's lattice (a = 6.044, c = 4.870 Å), and is 7.1 Å thick, with its lowest 55% of atoms held and Al outermost. In rev-vdW-DF2 it had the lowest surface energy of 29 endings of 9 low-index faces that aren't polar, each in its smallest cell, at chemical potentials midway between those of the film's equilibria with its two neighbouring solids. In rev-vdW-DF2's tests of this slab with Cl, CO and an adatom, a finer k-mesh than the energies' moved an energy of adsorption by up to 0.07 eV (5.8%), a wider cell (where the site was the same) by 0.02 eV (1.8%), and more held layers by 0.10 eV (8.0%), where the percentages are of those energies' mean size. The film is taken to be this form of the crystal, though it may grow in another, or be amorphous.", "method": "Plane-wave PAW DFT. rev-vdW-DF2 made the structures and vibrations, from starts that learned potentials proposed, and r²SCAN+rVV10, optB88-vdW and RPBE are single points on those structures. optB88-vdW is close kin to rev-vdW-DF2, so their agreement shows little, and RPBE has no dispersion, so it binds large fragments too weakly. A star marks what is adsorbed. Each fragment is alone in its cell on a clean face, where a film that grows is crowded and rough. Energies are electronic, with no zero-point energy unless they say so. The slab is Al64Cu24, with its lowest 48 atoms held, in a cell of 1.46 nm² by 22.5 Å, with a dipole correction. Its k-mesh is 3×3 for structures and 3×3 for energies, which are extrapolated from a Gaussian smearing of 0.2 eV. Each energy had a search for lower electronic states. rev-vdW-DF2's also tested for a magnet, and the other methods have spin only where it found one. Free molecules and solids were relaxed in rev-vdW-DF2 too, in cells and meshes of their own, and each method has one cutoff for them and the slab. Atoms count as bonded within 1.22 times the sum of their covalent radii plus 0.1 Å, and hollows of different stacking aren't told apart. Wavenumbers are with the slab held still, so by the reduced mass the stretch of a bond to one of its atoms is too low, by up to about half where that atom is much the lighter.", "search": "The learned potential PET-MAD relaxed 32 starts, which were made by docking it at random sites. It then tried 16 changes to the lowest. Another learned potential relaxed 48 more starts. DFT relaxed 4 of the proposed structures.", "known_errors": ["Against 9 binding energies of H, O and small molecules on Ru, Rh and Ir, derived from measurements, the mean absolute error was 0.33 eV (29% of the mean size) in rev-vdW-DF2, 0.49 (43%) in r²SCAN+rVV10, 0.33 (29%) in optB88-vdW and 0.29 (25%) in RPBE. In rev-vdW-DF2, all of them were too strong. RPBE's error is mostly that of NH₃ and two alkanes, which it binds too weakly or not at all. In rev-vdW-DF2, 7 differences between them of over 0.2 eV (0.61 on average) were 25% off, and 100% had the right sign. So rev-vdW-DF2 missed our pass mark (0.2 eV and 25%, with differences under 50% off and 85% right in sign). Trends between faces are barely tested. No measured case had a halogen, a precursor or a large ligand, or was on Mo or a compound.", "A random 75 early fragments were searched again, about three times as hard and from another seed. In rev-vdW-DF2 that found a state over 0.1 eV lower (3% of a mean formation energy) in 6 of them, by at most 0.8 eV. The larger ones among them had had about 50 to 65 starts on PET-MAD, where later ones have 112."], "first_starts_that_became_something_else_on_PET-MAD": {"F* + H*": 26}, "adsorption_energy_eV": {"reaction": "HF(g) → HF*", "rev-vdW-DF2": -0.2, "r²SCAN+rVV10": -0.25, "optB88-vdW": -0.2, "RPBE": 0.0, "range": "0.25 eV, 154% of their mean size (0.05 eV without RPBE)", "signs": "too near zero to tell"}, "desorption": {"about": "Whole, by detailed balance with an ideal gas, assuming that every collision sticks with no barrier, on 15 sites a nm². It may react sooner. The adsorbate's atoms vibrate harmonically on a rigid slab, with imaginary modes and those under 50 cm⁻¹ raised to that, which understates the entropy of what is loosely bound.", "°C": [200, 300, 400], "rev-vdW-DF2_zero_point_change_on_adsorbing_eV": 0.01, "free_energy_of_adsorption_at_10_Pa_eV": {"rev-vdW-DF2": [0.75, 0.95, 1.14], "r²SCAN+rVV10": [0.69, 0.89, 1.09], "optB88-vdW": [0.75, 0.94, 1.14]}, "log10_rate_constant_per_s": {"rev-vdW-DF2": [12.2, 12.5, 12.7], "r²SCAN+rVV10": [11.6, 12.0, 12.3], "optB88-vdW": [12.2, 12.5, 12.7], "range": [0.6, 0.5, 0.4]}, "unbound_at_this_structure_or_too_weakly_bound_for_a_rate_in": ["RPBE"]}, "in_rev-vdW-DF2": {"bonded": "F to 1 Al", "bonds_to_the_slab_Å": {"F1–Al(s)": [2.19]}, "own_bonds_Å": {"F1–H2": 0.99}, "bader_charge_e": -0.24, "bader_charges_e": {"F1": -0.81, "H2": 0.57}, "work_function_eV": {"clean": 4.06, "with_it": 4.1}, "largest_move_of_a_slab_atom_Å": 0.16, "wavenumbers_cm-1": "58 68 105 469 639 2706", "structure_Å": "F1 0.00 0.00 2.23; H2 0.68 -0.68 1.97; Al(s) -0.11 0.11 0.04"}, "doubts": ["Some of these results are doubtful; see the notes after them."], "notes_on_the_results": {"doubts": ["In DFT 3 of its 4 starts didn't stay whole, and the lowest of those became F* + H*, so this minimum may be a high and short-lived one, whose energy is no guide to how strongly the face binds it."]}, "run_times": ["a search for a fragment's poses with the learned potential PET-MAD (90 atoms): 244 s on 16 vCPUs (AMD EPYC).", "relaxations with a learned potential, and not DFT (90 atoms): 11 s on one shared H100.", "rev-vdW-DF2 relaxation of a slab, 5 runs (88 to 90 atoms): 45 to 683 s each on 16 vCPUs (AMD EPYC).", "rev-vdW-DF2 single point on a slab, with a search for lower electronic states, 3 runs (88 to 90 atoms): 23 to 271 s each on 16 vCPUs (AMD EPYC).", "r²SCAN+rVV10 single point on a slab, with a search for lower electronic states, 2 runs (88 to 90 atoms): 96 to 145 s each on 16 vCPUs (AMD EPYC).", "optB88-vdW single point on a slab, with a search for lower electronic states, 2 runs (88 to 90 atoms): 29 to 42 s each on 16 vCPUs (AMD EPYC).", "RPBE single point on a slab, with a search for lower electronic states, 2 runs (88 to 90 atoms): 28 to 43 s each on 16 vCPUs (AMD EPYC).", "rev-vdW-DF2 force constants of an adsorbate by finite differences in the DFT code (90 atoms): 308 s on 16 vCPUs (AMD EPYC)."]}